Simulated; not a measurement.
{"material": "amorphous Si₇₁H₂₀O₉ at 2.176 g/cm³", "family": "covalent amorphous films", "design": {"base": "Si", "second": "O", "second_percent": 9, "third": "H", "third_percent": 20, "fourth": null, "fourth_percent": 0, "packing": 96}, "nominal_atomic_percent": {"H": 20.0, "O": 9.0, "Si": 71.0}, "method": "One cell of this glass, which learned potentials quenched from the melt and DFT then relaxed. One cell's values scatter about the glass's. Springs hindered gas molecules from forming while it was hot, and O from bonding to C or H. The density is an input. So fast a quench leaves far more dangling bonds than a real film has, and the composition may really crystallise or unmix. VASP then calculated the cells in r²SCAN+rVV10 at one k-point, without spin. A cell counts as relaxed if no force is over 0.15 eV/Å. A learned potential proposes how the ions follow a strain or a field, and directions in which it slides are pinned. That can leave one cell's modulus a fifth too high. The moduli are Voigt's averages, an upper bound. Neighbours are counted within 0.4 Å of the sum of their covalent radii but not across four-membered rings, and their means are over the atoms other than hydrogen. The mean bond length averages each kind of bond's median, and leaves out bonds to hydrogen. The formation energy is from the elements' crystals and molecules, whose runs had their own cutoff and k-meshes, with no correction. The electrons' responses are plain r²SCAN's. The spectrum is of independent electrons on a finer mesh, with the empty bands raised by HSE06's shift. The index is at 633 nm, from ε∞ in a finite field, with that spectrum's dispersion. A defect's absorption can pull a cell's index below √ε∞.", "check_against_measurements": {"summary": "Against measurements on deposited films, at their measured densities, this method's mean error, and its root-mean-square error in a change, were: Young's modulus 15% high and 31% (9 cases, and 4 with no value); index 31% high and 76% (10 cases, and 7 with no value); dielectric constant κ 4% low and 23% (13 cases, and 1 with no value). Over amorphous materials of all sorts, they were 1% high and 2% for 50 bond lengths, and 1% high and 13% for 53 coordination numbers. The index did no better than predicting no change. No formation energy or thermal conductivity was compared.", "properties": {"Young's modulus": {"bar": "missed, with an error in a change of 31%, against a bar of 22% and 143% for predicting no change", "least_change_taken_as_resolved": "37%"}, "dielectric constant κ": {"bar": "missed, with an error in a change of 23%, against a bar of 15% and 40% for predicting no change", "least_change_taken_as_resolved": "27%"}, "mean bond length": {"bar": "missed, with an error in a change of 2.7% among films, against a bar of 2% and 22% for predicting no change", "least_change_taken_as_resolved": "4%"}, "mean coordination number": {"bar": "missed, with an error in a change of 13% (15% among films), against a bar of 10% and 69% for predicting no change", "least_change_taken_as_resolved": "17%"}}, "failed": {"refractive index": "an error in a change of 76%, against a bar of 3.5% and 18% for predicting no change"}}, "atoms_in_the_cell": {"H": 22, "O": 11, "Si": 81}, "density_g_per_cm3": 2.176, "youngs_modulus_gpa": 95.232, "mean_coordination": 3.761, "mean_bond_length_angstrom": 2.253, "formation_energy_ev_per_atom": -0.211, "pressure_gpa": 1.996, "static_dielectric_constant": 10.627, "refractive_index": 3.534, "bulk_modulus_gpa": 61.129, "shear_modulus_gpa": 38.389, "electronic_dielectric_constant": 9.336, "hse06_gap_between_levels_at_gamma_ev": 1.587, "failures": [], "structure_from_the_learned_potential": {"cubic_cell_side_angstrom": 12.358, "positions_angstrom": {"H": [[7.786, 1.94, 1.183], [6.106, 6.414, 8.7], [9.695, 10.967, 10.641], [10.227, 1.405, 5.715], [9.044, 3.634, 1.488], [6.847, 12.189, 6.646], [11.919, 4.524, 7.498], [5.697, 2.584, 10.913], [5.865, 0.502, 4.323], [6.769, 0.871, 9.809], [6.667, 8.701, 6.092], [9.132, 0.758, 12.033], [10.392, 2.496, 2.829], [11.459, 9.346, 9.272], [9.96, 9.806, 0.169], [6.179, 10.199, 4.412], [2.601, 7.554, 7.638], [9.068, 11.415, 1.53], [4.713, 8.109, 6.416], [7.406, 2.322, 4.344], [9.169, 4.345, 3.539], [5.223, 2.332, 7.99]], "O": [[7.769, 4.021, 11.713], [7.076, 3.961, 6.462], [7.587, 6.491, 5.902], [9.049, 2.618, 7.45], [8.912, 0.221, 8.14], [7.608, 4.252, 9.044], [6.506, 4.97, 4.147], [6.96, 5.07, 1.625], [5.119, 5.647, 6.39], [9.337, 5.133, 7.284], [8.785, 2.187, 9.995]], "Si": [[7.988, 8.524, 1.785], [3.596, 0.184, 6.578], [0.789, 10.648, 3.194], [3.781, 4.543, 2.538], [3.671, 0.482, 9.922], [3.118, 7.442, 9.039], [0.431, 3.314, 7.507], [9.936, 8.192, 6.919], [9.785, 6.322, 12.298], [4.218, 4.924, 0.282], [11.094, 1.352, 2.187], [4.197, 3.154, 4.36], [3.666, 8.78, 5.617], [1.152, 6.688, 1.035], [6.325, 9.25, 7.416], [3.074, 1.48, 11.853], [5.817, 12.108, 9.649], [9.22, 6.242, 6.086], [1.299, 2.893, 12.293], [10.152, 9.03, 4.738], [0.018, 4.736, 4.185], [8.003, 10.808, 2.385], [8.302, 4.693, 0.783], [3.678, 4.893, 6.023], [2.588, 6.751, 5.057], [1.881, 5.784, 3.038], [9.301, 11.35, 7.09], [2.56, 8.33, 0.196], [4.947, 9.579, 3.841], [11.615, 11.494, 7.215], [12.056, 7.575, 7.5], [10.082, 5.414, 4.02], [8.542, 3.789, 10.303], [8.241, 3.99, 7.566], [5.044, 2.752, 12.235], [12.02, 11.721, 11.597], [0.377, 6.669, 5.495], [11.354, 7.553, 1.243], [6.131, 11.656, 1.164], [8.584, 9.988, 10.507], [2.024, 5.029, 11.964], [11.403, 9.536, 12.34], [0.19, 12.023, 9.301], [11.845, 1.875, 9.102], [9.134, 11.099, 4.527], [9.788, 7.533, 2.98], [2.233, 10.266, 1.381], [9.545, 1.627, 8.637], [10.552, 1.044, 12.326], [5.883, 5.594, 2.77], [2.6, 3.958, 7.974], [0.607, 2.63, 5.316], [6.442, 10.613, 11.323], [1.619, 12.269, 0.399], [6.044, 8.273, 11.152], [4.124, 11.155, 2.35], [6.102, 1.877, 3.804], [0.11, 8.871, 4.59], [8.483, 9.498, 8.194], [11.568, 0.795, 5.498], [2.351, 0.144, 3.194], [2.675, 1.551, 4.923], [5.821, 7.878, 2.422], [12.147, 6.329, 9.484], [2.011, 5.506, 9.684], [6.362, 1.62, 1.453], [11.607, 2.839, 11.22], [4.684, 7.342, 0.411], [1.023, 1.67, 1.931], [12.083, 8.521, 10.351], [2.627, 10.455, 7.023], [2.032, 8.991, 10.372], [6.534, 5.291, 5.715], [5.444, 7.71, 8.979], [3.791, 1.944, 8.17], [11.141, 11.904, 3.59], [2.343, 11.047, 9.305], [5.695, 11.531, 7.329], [8.288, 8.065, 11.802], [0.505, 9.668, 6.7], [10.59, 4.908, 10.614]]}}, "structure_relaxed_by_dft": {"cubic_cell_side_angstrom": 12.358, "positions_angstrom": {"H": [[7.819, 1.924, 1.197], [6.116, 6.414, 8.699], [9.701, 10.985, 10.637], [10.202, 1.416, 5.658], [9.035, 3.67, 1.564], [6.836, 12.2, 6.626], [11.879, 4.505, 7.492], [5.67, 2.546, 10.919], [5.878, 0.511, 4.344], [6.79, 0.892, 9.834], [6.693, 8.752, 6.06], [9.092, 0.795, 12.028], [10.407, 2.486, 2.863], [11.373, 9.321, 9.315], [9.951, 9.77, 0.126], [6.197, 10.201, 4.402], [2.616, 7.503, 7.599], [9.081, 11.395, 1.492], [4.725, 8.099, 6.404], [7.458, 2.322, 4.314], [9.116, 4.316, 3.648], [5.225, 2.342, 8.017]], "O": [[7.793, 3.998, 11.748], [7.092, 3.965, 6.462], [7.595, 6.502, 5.927], [9.059, 2.606, 7.46], [8.93, 0.2, 8.178], [7.591, 4.211, 9.068], [6.506, 5.007, 4.162], [6.943, 5.106, 1.624], [5.129, 5.66, 6.42], [9.322, 5.136, 7.342], [8.809, 2.174, 10.011]], "Si": [[7.971, 8.488, 1.784], [3.621, 0.221, 6.604], [0.81, 10.633, 3.199], [3.79, 4.534, 2.526], [3.681, 0.491, 9.946], [3.117, 7.445, 9.009], [0.425, 3.316, 7.474], [9.932, 8.213, 6.934], [9.779, 6.328, 12.301], [4.202, 4.899, 0.273], [11.087, 1.344, 2.184], [4.232, 3.168, 4.35], [3.688, 8.808, 5.616], [1.15, 6.685, 1.02], [6.331, 9.258, 7.404], [3.067, 1.443, 11.892], [5.828, 12.136, 9.647], [9.224, 6.244, 6.14], [1.301, 2.885, 12.28], [10.119, 9.015, 4.733], [0.033, 4.752, 4.195], [8.022, 10.778, 2.356], [8.303, 4.706, 0.812], [3.689, 4.921, 6.016], [2.61, 6.798, 5.023], [1.904, 5.797, 3.023], [9.291, 11.357, 7.078], [2.559, 8.322, 0.158], [4.945, 9.61, 3.831], [11.61, 11.512, 7.173], [12.058, 7.58, 7.497], [10.069, 5.381, 4.068], [8.545, 3.772, 10.324], [8.236, 3.97, 7.589], [5.033, 2.724, 12.257], [11.972, 11.731, 11.582], [0.408, 6.686, 5.489], [11.353, 7.547, 1.264], [6.142, 11.633, 1.154], [8.6, 9.984, 10.521], [2.016, 5.022, 11.952], [11.408, 9.535, 0.001], [0.17, 12.012, 9.284], [11.879, 1.877, 9.09], [9.123, 11.095, 4.503], [9.761, 7.481, 3.0], [2.231, 10.248, 1.367], [9.565, 1.619, 8.648], [10.517, 1.072, 12.313], [5.873, 5.619, 2.784], [2.587, 3.965, 7.966], [0.617, 2.621, 5.28], [6.442, 10.622, 11.303], [1.583, 12.229, 0.379], [6.041, 8.279, 11.14], [4.114, 11.175, 2.337], [6.135, 1.879, 3.801], [0.067, 8.873, 4.579], [8.476, 9.506, 8.214], [11.549, 0.803, 5.448], [2.354, 0.166, 3.217], [2.722, 1.561, 4.933], [5.784, 7.9, 2.412], [12.154, 6.337, 9.488], [2.016, 5.511, 9.68], [6.391, 1.599, 1.45], [11.613, 2.846, 11.206], [4.681, 7.323, 0.391], [1.016, 1.638, 1.899], [12.093, 8.527, 10.365], [2.629, 10.476, 6.991], [2.036, 9.001, 10.336], [6.541, 5.303, 5.737], [5.442, 7.714, 8.961], [3.786, 1.962, 8.207], [11.143, 11.873, 3.56], [2.35, 11.068, 9.281], [5.7, 11.545, 7.344], [8.279, 8.056, 11.8], [0.502, 9.668, 6.696], [10.593, 4.918, 10.617]]}}, "run_times": ["melt and quenches on learned NEPs in LAMMPS, and an anneal on PET-MAD-S 1.6, 6 runs (114 to 120 atoms): 4,123 to 5,601 s each on 4 vCPUs (AMD EPYC).", "r²SCAN+rVV10 relaxation in VASP, 6 runs (114 to 120 atoms): 715 to 2,314 s each on 16 vCPUs (AMD EPYC).", "r²SCAN response to a field in VASP, 4 runs (114 to 120 atoms): 1,609 to 2,254 s each on 16 vCPUs (AMD EPYC).", "r²SCAN+rVV10 force constants in VASP, 4 runs (114 to 120 atoms): 877 to 1,427 s each on 16 vCPUs (AMD EPYC, Intel Xeon).", "r²SCAN+rVV10 elastic constants in VASP, 6 runs (114 to 120 atoms): 1,244 to 2,310 s each on 16 vCPUs (AMD EPYC).", "HSE06 levels in VASP, 4 runs (114 to 120 atoms): 103 to 400 s each on 16 vCPUs (AMD EPYC, Intel Xeon).", "r²SCAN optical spectrum in VASP, 4 runs (114 to 120 atoms): 658 to 1,152 s each on 16 vCPUs (AMD EPYC)."]}